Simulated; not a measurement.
{"formula": "K3MnO3", "space_group": "P2_1/c", "property": "band gap and magnetic moments under pressure", "method": {"name": "r²SCAN+U (U = 1.7 eV on Mn), from cells of slightly less and more volume with the shape and atoms relaxed, at 0 K", "program": "dft", "known_error": "In our tests of r²SCAN on nine mostly stiff crystals without moments, the gap's dE/d ln V was on average 1.0 eV from the measured one and its dE/dP 7 meV per GPa, though a soft crystal's error per GPa can be many times that, and those tests say nothing of a magnet's slopes."}, "notes": ["The remaining notes are on the crystal's structure and ground state.", "In our tests on oxides, the gap in r²SCAN with a U missed measured ones by 0.5 eV on average, and was about as often too wide as too narrow.", "r²SCAN+U can choose the wrong magnetic order, or give one to a crystal that really has none."], "values": {"gap_slope_with_pressure_meV_per_GPa": 55.1, "gap_slope_with_log_volume_eV": -2.33, "least_direct_gap_slope_with_log_volume_eV": -2.47, "log_moment_slope_with_log_volume": 0.11, "hydrostatic_bulk_modulus_GPa": 42.3}, "structure": {"cell": {"a": 6.605, "b": 11.461, "c": 6.721, "beta": 96.14}, "sites": [["K", "4e", 0.0218, 0.2245, 0.0789], ["K", "4e", 0.3481, 0.5117, 0.6424], ["K", "4e", 0.4726, 0.2108, 0.4958], ["Mn", "4e", 0.1577, 0.5039, 0.1593], ["O", "4e", 0.1096, 0.0748, 0.4021], ["O", "4e", 0.275, 0.1195, 0.8076], ["O", "4e", 0.3012, 0.6281, 0.2829]], "relaxed_in": "r²SCAN+U (U = 1.7 eV on Mn)", "starting_structure": "a measured one from the Crystallography Open Database"}, "ground_state": {"method": "r²SCAN+U", "program": "dft", "energy_above_hull_meV_per_atom": 0, "band_gap_eV": 2.15, "magnetic_order": "antiferromagnetic"}, "notes_on_the_results": {"notes": ["With 2% less and more volume (steps of 0.02 in ln V), and the shape and atoms relaxed, in the same magnetic order, the pressure changes by +0.89 and −0.80 GPa, which is a bulk modulus of 42.3 GPa. Each 1% of volume changes a by 0.31%, b by 0.40% and c by 0.29%, and the angles too.", "The r²SCAN+U gap changes by +46 meV when squeezed and by −48 meV when stretched, so dE/d ln V is −2.33 eV and dE/dP is 55.1 meV per GPa.", "The least direct gap changes by +49 meV when squeezed and by −50 meV when stretched, so its dE/d ln V is −2.47 eV and its dE/dP is 58.4 meV per GPa.", "The integral of the spin density's size, which is 0.60 μB per atom, changes by −0.23% when squeezed and by +0.23% when stretched, so d ln m/d ln V is 0.11."]}, "run_times": {"this_property": ["r²SCAN+U relaxation in a fixed cell, 9 runs (28 atoms, 90 k-points, spin-polarised): from 82 s (3 steps) to 4.1 min (4 steps) on 16 vCPUs (AMD EPYC), summing to 19 min.", "r²SCAN+U single point with band energies, 3 runs (28 atoms, 90 k-points, bands at 29 k-points, spin-polarised): 64 to 77 s each on 16 vCPUs (AMD EPYC), summing to 3.5 min.", "Together these used 5.9 vCPU-hours."]}}